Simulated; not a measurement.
{"formula": "Zr(NH2)2F2", "space_group": "C2/m", "property": "relaxed structure and formation energy", "method": {"name": "r²SCAN+rVV10", "program": "dft", "known_error": "On molecular and organic crystals with hydrogen in our tests, none with a Hubbard U, it put 14 formation energies 0.1 eV per atom below their measured enthalpies, and made volumes 5% too small, on average. Its competing phases and elements may have used any of our builds. Put on one zero, their energies agreed within 0.13 meV per atom in nine of ten, but about one magnetic run in fifty ended in another state."}, "notes": ["A learned potential took the relaxation's first steps, and DFT finished it. No distortion of lower symmetry was looked for, except any that an order of spins or orbitals brings, so the crystal may be unstable against one.", "The hull is built from a list of measured and predicted phases of these elements, in the same method. Most of those were relaxed by a learned potential and then loosely by DFT, which in a few left the potential's cell as it was.", "In our tests the cohesive energies of 22 transition metals missed by 0.4 eV per atom on average, and a compound carries its elements' errors in proportion.", "The formation energy leaves out zero-point energy, which matters with so much hydrogen, and in our tests those of compounds rich in N–H bonds lay 0.06 to 0.19 eV per atom below their measured enthalpies.", "A label such as H1 counts that element's sites, in the structure's order.", "Our list of phases has no other structure of this formula, so none was compared.", "The gap in r²SCAN+rVV10 is typically 20 to 30% too narrow, by our tests."], "values": {"formation_energy_eV_per_atom": -1.578, "energy_above_hull_meV_per_atom": 54, "cohesive_energy_eV_per_atom": 4.54, "band_gap_eV": 3.25, "gap_is_direct": false, "least_direct_gap_eV": 3.36, "density_g_per_cm3": 3.01, "volume_Å3_per_atom": 9.89, "magnetic_order": "none", "dimensions_of_bonding": 1, "is_polar": false, "nearest_neighbours_Å": {"N–H": 1.02, "H–F": 1.95, "Zr–F": 1.98}, "neighbours": {"Zr": "2 F at 1.98 Å (180° apart) and 4 N at 2.25 Å [ZrF₂N₄ octahedron, angles 81 to 99°]", "N": "2 H at 1.02 Å (107° apart) and 2 Zr at 2.25 Å (Zr–N–Zr 99°)", "H1": "1 N at 1.02 Å, facing 1 F at 1.95 Å (N–H···F 175°)", "H2": "1 N at 1.02 Å, facing 2 F at 2.37 Å (N–H···F 134°)", "F": "1 H at 1.95 Å (bonded to another atom) and 1 Zr at 1.98 Å"}, "shortest_distances_of_other_pairs_Å": {"Zr–Zr": 3.42}, "lowest_mixture_of_other_formulas": [{"formula": "NH3", "space_group": "P2_13", "share_of_atoms": 0.444, "formation_energy_eV_per_atom": -0.365, "structure_is_from": "the Materials Project"}, {"formula": "Zr(NH3)F4", "space_group": "P-1", "share_of_atoms": 0.333, "formation_energy_eV_per_atom": -2.485, "structure_is_from": "the Materials Project"}, {"formula": "ZrNF", "space_group": "P2_1/c", "share_of_atoms": 0.222, "formation_energy_eV_per_atom": -2.887, "structure_is_from": "the Materials Project"}], "energy_above_that_mixture_meV_per_atom": 54}, "structure": {"cell": {"a": 10.887, "b": 3.421, "c": 5.092, "beta": 110.23}, "sites": [["Zr", "2a", 0, 0, 0], ["N", "4i", 0.3843, 0, 0.747], ["H", "4i", 0.2898, 0, 0.7434], ["H", "4i", 0.3808, 0, 0.5444], ["F", "4i", 0.1159, 0, 0.7747]], "relaxed_in": "r²SCAN+rVV10", "before_relaxation": {"source": "a calculated one from the Open Quantum Materials Database", "space_group": "C2/m", "cell": {"a": 10.62, "b": 3.327, "c": 4.919, "beta": 107.62}, "sites": [["Zr", "2a", 0, 0, 0], ["N", "4i", 0.3817, 0, 0.7467], ["H", "4i", 0.2855, 0, 0.7522], ["H", "4i", 0.3799, 0, 0.5373], ["F", "4i", 0.1191, 0, 0.7522]]}}, "notes_on_the_results": {"notes": ["Through its 4 N and 2 F, Zr shares edges with 2 Zr.", "The strongest bonds, judged by their lengths, form chains, and the shortest contact between those is H–F at 1.95 Å. Between atoms other than H it is N–F at 2.97 Å.", "The formation energy is relative to ω-Zr (lower in r²SCAN+rVV10 than its usual form), N₂ molecules, H₂ molecules and F₂ molecules.", "No moments survive from a start with parallel spins.", "The band gap is indirect, from Γ to the zone-boundary point k = (1, 0, 0). The least direct gap lies at Γ. Here k is in the reciprocal axes of the conventional cell."]}, "run_times": {"relaxation_and_ground_state": ["The learned potential PET-MAD, first guess at the structure, which DFT may not use (9 atoms): 11 s on 4 vCPUs (AMD EPYC).", "r²SCAN+rVV10 single point (9 atoms, 120 k-points, spin-polarised): 12 s on 4 vCPUs (Intel Xeon).", "r²SCAN+rVV10 relaxation, 2 runs (9 atoms): 6 s (120 k-points, 10 steps) and 8 s (432 k-points, 2 steps) on 16 vCPUs.", "r²SCAN+rVV10 single point with band energies (9 atoms, 120 k-points, bands at 164 k-points): 7 s on 16 vCPUs (Intel Xeon).", "r²SCAN+rVV10 single point with band energies (9 atoms, 120 k-points, bands at 28 k-points): 8 s on 4 vCPUs (Intel Xeon).", "Together these used 7.7 vCPU-minutes."]}}